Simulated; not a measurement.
{"formula": "YCo2CmO6", "space_group": "Pmc2_1", "property": "magnetic ground state among collinear orders", "method": {"name": "r²SCAN+U (U = 2.3 eV on Co)", "program": "dft", "known_error": "On oxides and halides with a U in our tests, it told rightly whether a magnet has a net moment or is an antiferromagnet in 158 of 184, missed measured ordered moments by 0.3 μB on average, and gave an order to 10 of 11 that really have none."}, "notes": ["The moments are spins alone, and a site's is that within a sphere whose radius is about 0.4 of its atom's shortest bond.", "The values with spin–orbit coupling rest on a further run, with no atom moved and the spins started along c. All the others leave it out.", "Nearly all the compounds of Cm from which the hull is built are copies of like elements' compounds, so a missing competing phase is likelier than usual.", "In our tests on oxides, the gap in r²SCAN with a U missed measured ones by 0.5 eV on average, and was about as often too wide as too narrow.", "With spin–orbit coupling a gap in r²SCAN+U is usually too narrow, so it needn't be nearer the real one than the gap without."], "caution": "Some of these results are doubtful; see the notes after them.", "values": {"magnetic_order": "antiferromagnetic", "kind_of_order_is_decided_in_this_method": true, "net_moment_μB_per_formula_unit": 0.0, "site_moments_μB": {"Cm": [6.34, -6.34]}, "with_spin_orbit": {"sizes_of_spin_moments_μB": {"Cm": 6.16}}, "without_it_on_the_same_k_points": {"sizes_of_spin_moments_μB": {"Cm": 6.34}}, "list_of_orders": [{"order": "spins opposed in all of the Cm–Cm pairs at 3.68 Å, all at 3.87 Å, none at 5.25 Å and all at 7.48 Å", "energy_meV_per_magnetic_atom": -7.1}, {"order": "the ground state's order (spins opposed in all of the Cm–Cm pairs at 3.68 Å, all at 3.87 Å, none at 5.25 Å and none at 7.48 Å)", "energy_meV_per_magnetic_atom": -7.0}, {"order": "spins opposed in all of the Cm–Cm pairs at 3.68 Å, none at 3.87 Å, all at 5.25 Å and none at 7.48 Å", "energy_meV_per_magnetic_atom": -3.3}, {"order": "spins opposed in all of the Cm–Cm pairs at 3.68 Å, none at 3.87 Å, all at 5.25 Å and all at 7.48 Å", "energy_meV_per_magnetic_atom": -3.3}, {"order": "parallel spins", "energy_meV_per_magnetic_atom": 0}]}, "structure": {"cell": {"a": 7.485, "b": 5.241, "c": 5.417}, "sites": [["Y", "2a", 0, 0.2348, 0], ["Co", "4c", 0.2455, 0.2512, 0.4381], ["Cm", "2b", 0.5, 0.2629, 0.8829], ["O", "2a", 0, 0.3449, 0.4108], ["O", "2b", 0.5, 0.1706, 0.4531], ["O", "4c", 0.1973, 0.0474, 0.7319], ["O", "4c", 0.2886, 0.4506, 0.1425]], "relaxed_in": "r²SCAN+U (U = 2.3 eV on Co)", "starting_structure": "a guess, made by putting other elements into another crystal's structure, with its cell estimated from like compounds, by learned potentials and a fit to DFT's volumes"}, "ground_state": {"method": "r²SCAN+U", "program": "dft", "energy_above_hull_meV_per_atom": 28}, "notes_on_the_results": {"notes": ["By their coarse meshes of k-points, the list's energies can be several meV off.", "One compound that might be among its lowest competing phases, Co₃Cm₄O₁₀ (structure by analogy, space group P2_1/c, with 68 atoms in its primitive cell), went uncalculated, so the energy above the hull may be too low.", "Spins are opposed in all of the Cm–Cm pairs at 3.68 Å and in all at 3.86 Å. The spins form alternating (001) layers, 2.7 Å apart. The pairs that O bridges at over 140° are Cm–O–Cm at 5.24 Å (163°), all parallel.", "This is the lowest state found from 18 collinear starts. The list's distances and energies, per Cm, are from rougher runs with fewer k-points, on the structure relaxed from parallel spins. With the two compared states relaxed and with the full k-points, this state lies 8.9 meV per Cm below parallel spins. The order that is lowest in the list has no final run to set against this one, so the pattern of the opposed spins is in doubt. The list leaves out further states, from −1.9 up.", "A run that starts from free atoms' orbitals, with high parallel spins, ends instead in a metal. Before DFT's relaxation, which may have begun from a structure that a learned potential had relaxed, that lies 38 meV per atom above the lowest state that a search of the orbitals finds."]}}